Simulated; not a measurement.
{"formula": "Ba2Zn2P2O", "space_group": "C2/m", "property": "Seebeck coefficient against doping and temperature", "of": {"carriers": "electrons"}, "method": {"name": "Boltzmann equation at a constant relaxation time, on r²SCAN's bands with spin–orbit coupling", "program": "The DFT code and BoltzTraP2 26.3.1", "known_error": "In our only tests with gaps over 1 eV in r²SCAN, on three oxides and TiCoSb, whose gaps reach 2.2 eV, it fell short of all 14 measured coefficients, typically by a third."}, "notes": ["BoltzTraP2 interpolated the bands from 392 k-points that symmetry leaves distinct, and misses further points near the edges by about 1 meV.", "Each mass is that of one parabolic band with as many electrons and the same conductivity or Seebeck coefficient.", "The values without an axis are for grains of all orientations side by side. In so low a symmetry the axes are the conductivity's principal ones, which are found anew at each doping and temperature.", "While one sign of carrier conducts, the coefficient depends on how the relaxation time changes with energy, and not on its length. The second set of values has scattering in proportion to the density of states, which in doped crystals missed measurements by more, nearly always falling short, and sometimes had the wrong sign.", "The highest power factor is sought among the dopings of 10¹⁷ to 10²¹ per cm³ that give the coefficient the carriers' own sign, and leave the Fermi level within 0.5 eV of the gap.", "Doping only moves the Fermi level in the static crystal's bands, which is crude at 10²¹ per cm³. Phonon drag and polarons are left out, and whether the crystal can be so doped or so heated isn't calculated.", "The remaining notes are on the crystal's structure and ground state.", "The gap of an oxide of Zn, Cd, In or tetravalent Sn in r²SCAN is often half the real one."], "caution": "Some of these results are doubtful; see the notes after them.", "values": {"net_doping_per_cm3": [1e+18, 1e+19, 1e+20, 1e+21], "seebeck_coefficient_microvolt_per_K": {"300 K": [-384, -195, -60, null], "600 K": [-475, -280, -112, null], "900 K": [-528, -334, -155, null]}, "seebeck_coefficient_with_scattering_by_density_of_states_microvolt_per_K": {"300 K": [-334, -152, -34, null], "600 K": [-423, -230, -69, null], "900 K": [-472, -277, -99, null]}, "seebeck_coefficient_by_axis_microvolt_per_K": {"best conducting": {"300 K": [-384, -195, -60, null], "600 K": [-474, -279, -111, null], "900 K": [-527, -333, -154, null]}, "second": {"300 K": [-386, -197, -62, null], "600 K": [-479, -284, -116, null], "900 K": [-536, -341, -164, null]}, "third": {"300 K": [-384, -196, -59, null], "600 K": [-473, -278, -106, null], "900 K": [-522, -327, -144, null]}}, "conductivity_over_relaxation_time_1e18_per_ohm_m_s": {"300 K": [0.084, 0.83, 7.6, null], "600 K": [0.08, 0.79, 7.3, null], "900 K": [0.075, 0.74, 6.9, null]}, "conductivity_over_relaxation_time_by_axis_1e18_per_ohm_m_s": {"best conducting": {"300 K": [0.17, 1.7, 15, null], "600 K": [0.16, 1.6, 15, null], "900 K": [0.15, 1.5, 14, null]}, "second": {"300 K": [0.048, 0.47, 4.5, null], "600 K": [0.046, 0.46, 4.4, null], "900 K": [0.044, 0.44, 4.2, null]}, "third": {"300 K": [0.031, 0.31, 2.8, null], "600 K": [0.03, 0.29, 2.7, null], "900 K": [0.027, 0.27, 2.5, null]}}, "undoped_seebeck_coefficient_microvolt_per_K": {"600 K": -480, "900 K": -322}, "undoped_seebeck_coefficient_with_scattering_by_density_of_states_microvolt_per_K": {"600 K": -944, "900 K": -660}, "undoped_seebeck_coefficient_by_axis_microvolt_per_K": {"best conducting": {"600 K": -511, "900 K": -297}, "second": {"600 K": -450, "900 K": -420}, "third": {"600 K": -373, "900 K": -317}}, "undoped_conductivity_over_relaxation_time_1e18_per_ohm_m_s": {"600 K": 6e-05, "900 K": 0.0056}, "undoped_conductivity_over_relaxation_time_by_axis_1e18_per_ohm_m_s": {"best conducting": {"600 K": 0.00012, "900 K": 0.012}, "second": {"600 K": 3.5e-05, "900 K": 0.0031}, "third": {"600 K": 2.5e-05, "900 K": 0.0021}}, "undoped_carriers_of_each_sign_per_cm3": {"600 K": 560000000000000.0, "900 K": 5.6e+16}, "fermi_level_above_the_conduction_band_bottom_eV": {"300 K": [-0.05, 0.02, 0.17, null], "600 K": [-0.16, -0.03, 0.16, null], "900 K": [-0.29, -0.1, 0.13, null]}, "conductivity_mass_in_electron_masses": {"300 K": [0.33, 0.34, 0.37, null], "600 K": [0.35, 0.36, 0.38, null], "900 K": [0.38, 0.38, 0.41, null]}, "seebeck_mass_in_electron_masses": {"300 K": [0.43, 0.43, 0.44, null], "600 K": [0.43, 0.43, 0.44, null], "900 K": [0.44, 0.44, 0.46, null]}, "highest_power_factor_over_relaxation_time_1e10_W_per_m_K2_s": {"300 K": 3.5, "600 K": 9.4, "900 K": 17}, "doping_at_that_power_factor_per_cm3": {"300 K": 2e+19, "600 K": 7e+19, "900 K": 1e+20}, "seebeck_coefficient_at_that_power_factor_microvolt_per_K": {"300 K": -132, "600 K": -138, "900 K": -137}, "gap_of_these_bands_eV": 1.17}, "structure": {"cell": {"a": 12.029, "b": 4.027, "c": 7.359, "beta": 122.38}, "sites": [["Ba", "4i", 0.4535, 0, 0.7087], ["Zn", "4i", 0.1951, 0, 0.0826], ["P", "4i", 0.1927, 0, 0.7348], ["O", "2a", 0, 0, 0]], "relaxed_in": "r²SCAN", "starting_structure": "a calculated one from the Open Quantum Materials Database"}, "ground_state": {"method": "r²SCAN", "program": "dft", "energy_above_hull_meV_per_atom": 15, "magnetic_order": "none"}, "notes_on_the_results": {"notes": ["The bands have a gap of 1.17 eV, against a gap of 1.18 eV without spin–orbit coupling.", "Within 0.3 eV of their bottom, the conduction bands have minima at the zone-boundary point k = (1, 0, 0) (one valley). Here k is in the reciprocal axes of the conventional cell. Valleys with a barrier of under 15 meV between them count as one.", "The undoped values hang on the gap, and the coefficient above all on the assumption that electrons and holes have the same relaxation time. At 600 and 900 K they hold only for a perfect crystal, since a real one's defects can outnumber so few carriers. At 600 K the coefficient can be tens of μV/K off, since the sums count no state over 18 kT from the Fermi level. At 300 K the gap is too wide for the sums to give them.", "A null Seebeck coefficient at one doping is where the Fermi level would lie over 0.5 eV beyond the gap, which wasn't calculated."]}, "run_times": {"this_property": ["r²SCAN+SOC single point with band energies, 3 runs (7 atoms, 60 k-points): from 13 s (bands at 212 k-points) to 25 s (bands at 72 k-points) on 16 vCPUs (Intel Xeon), summing to 61 s.", "BoltzTraP2, band interpolation and Boltzmann transport (7 atoms, 6 bands, 392 irreducible k-points): 9 s on 4 vCPUs (Intel Xeon).", "BoltzTraP2, band interpolation and search for valleys (7 atoms, 6 bands, 392 irreducible k-points): 7 s on 4 vCPUs (Intel Xeon).", "Together these used 17 vCPU-minutes."]}}